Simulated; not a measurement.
{"formula": "AuSn4Te5", "space_group": "I4/mmm", "property": "Bader charges", "method": {"name": "r²SCAN+rVV10, with Bader's analysis of the density", "program": "our DFT code", "known_error": "In our tests on over 100 crystals, our DFT code's and VASP's mean charges of an element differed by 0.01 e in the median, and by about 0.3 e at most, in perchlorates, where our DFT code's match a calculation with all the electrons."}, "notes": ["Sites are numbered by element in the order of the structure's list, and are given only where an element's atoms differ by 0.05 e or more.", "A Bader charge is not an oxidation state: in a salt it's usually smaller, and in an alloy it also counts how the atoms share the space.", "Our own script averages the atoms' charges, and gives any maximum of the density on a bond between two like atoms of a non-metal or metalloid to those atoms.", "Electrons between the atoms, as in an electride, count as an atom's unless the density has a maximum there.", "The values leave out spin–orbit coupling."], "structure": {"cell": {"a": 4.384, "c": 30.841}, "sites": [["Au", "2a", 0, 0, 0], ["Sn", "4e", 0, 0, 0.1969], ["Sn", "4e", 0, 0, 0.4021], ["Te", "2b", 0, 0, 0.5], ["Te", "4e", 0, 0, 0.0938], ["Te", "4e", 0, 0, 0.2995]], "relaxed_in": "r²SCAN+rVV10", "starting_structure": "a calculated one from the Alexandria database"}, "values": {"mean_charges_e": {"Au": -0.14, "Sn": 0.67, "Te": -0.51}, "charges_of_unlike_sites_e": {"Te1": -0.24, "Te2": -0.5, "Te3": -0.64}, "mean_basin_volumes_Å3": {"Au": 25.3, "Sn": 24.8, "Te": 34.4}}, "ground_state": {"method": "r²SCAN+rVV10", "program": "our DFT code", "energy_above_hull_meV_per_atom": 59, "magnetic_order": "none"}, "run_times": {"this_property": ["Our DFT code, r²SCAN+rVV10 single point with Bader charges (10 atoms, 288 k-points): 50 s on 4 vCPUs (Intel Xeon)."]}}